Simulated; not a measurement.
{"material": "amorphous SiO₂/largely crystalline HfO₂ with an oxide layer of 50% Dy and 50% Lu", "family": "dipole layers between amorphous silica and largely crystalline hafnia", "design": {"dopant": "Lu", "codopant": "Dy", "share": 50}, "added_cations_1e14_per_cm2": {"Dy": 3.63, "Lu": 3.63}, "method": "Learned potentials made this structure. NEP89 quenched the two films, and PET-MAD relaxed them, and then, with every mass set to 25 u, melted the middle of the stack at 5000 K, held it at 3200 K for 4.5 ps, cooled it to 1400 K in 9 ps and then to 100 K, and relaxed it. r²SCAN in our DFT code at 500 eV (PAW, Γ point, dipole correction) then relaxed it for up to 12 steps, towards 0.12 eV/Å. Atoms tagged 0 stayed where the potentials put them, and those tagged 2 moved as one body. The undoped stacks' and crystalline oxides' values were calculated beforehand in our DFT code, with the same PAW files. A threshold shift is the vacuum step of a blank, which is the same stack with a layer of HfO₂, less this stack's. The learned potential is poor for open 4f shells, so it melted Y in place of Dy, and only the DFT relaxation tells the two apart. There Dy is trivalent, with its 4f electrons held in the core, so their levels are left out of the gap.", "check_against_measurements": "This method missed its check: for six elements, differences between mean shifts were 0.32 V off, where 0.25 was allowed and predicting no change gives 0.44. That supports a large change's direction, and not its size. The other quantities are unchecked. Measured with Dy alone, in other stacks: about −0.25 V from a 1 nm cap, of which an unknown share reached the interface (Van Elshocht et al., Journal of Vacuum Science and Technology B 27, 209, 2009). No measured shift was compared for Lu.", "limits": "There is no silicon channel, gate metal or fixed charge, and the layer was put at the interface by hand. The potentials have no explicit long-range electrostatics. PET-MAD's energies favour large dipoles more than r²SCAN's do, so it probably exaggerates differences between layers. The slab's free faces can set its gap. The melt's height is fixed by an assumed volume for each oxide, which the added thickness mostly repeats.", "note": "This is one small glass. Its step scatters from glass to glass by 0.6 to 1.2 V, depending on the layer, so only the mean of many is a prediction. A state's shares are as our DFT code divides it among the atoms, and another division would give other shares.", "caution": "Some of these results are doubtful; see the notes after them.", "zero_of_the_shifts": "The blank only adds HfO₂ to HfO₂, which should shift nothing, yet its vacuum step lies 0.26 ± 0.05 V from that of the stack with no layer, for an unknown cause. So the zero of these shifts is unsure by about that much, and those from the blank were mostly more negative than the measured ones.", "threshold_shift_of_all_cells_V": {"mean": -0.386, "standard_error": 0.072, "cells": 128, "mean_from_the_stack_with_no_layer": -0.121}, "r2SCAN": {"vacuum_step_hafnia_less_silica_eV": -0.943, "slab_gap_eV": 4.212, "highest_filled_state_shares": {"O": 0.94, "Si": 0.0, "Hf": 0.05, "Lu": 0.0, "Dy": 0.0}, "lowest_empty_state_shares": {"O": 0.39, "Si": 0.0, "Hf": 0.6, "Lu": 0.0, "Dy": 0.0}, "threshold_shift_V": -0.48, "largest_force_left_eV_per_angstrom": 0.077, "dopants": {"Dy": {"effective_coordination_number": 4.93, "oxygen_bond_angstrom": 2.225, "share_of_its_oxygens_on_Si": 0.86, "share_of_its_oxygens_on_Hf": 0.27}, "Lu": {"effective_coordination_number": 5.02, "oxygen_bond_angstrom": 2.198, "share_of_its_oxygens_on_Si": 0.71, "share_of_its_oxygens_on_Hf": 0.38}}, "Si_O_Si_bridges": 36, "oxygens_on_one_Si": 24, "O_O_bonds": 0}, "structure_from_the_learned_potentials": {"cell_angstrom": [10.5, 10.5, 29.0], "elements": "O O Si O O O O O O Si Si O Si Si Si O O O Si O O O Si O O O Si Si O O Si O O O Si O Si O O Si O O O O O Si O Si O Si Si O O Si Si Si O O O O O Si O O O O Si Si O O O O Hf Hf O Hf O O Hf O Hf O O Hf Hf O Hf O Hf O O O O O O Hf O O O O O Hf O Hf O O Hf Hf O O Hf O O O O O O O O O Hf O O O O Hf O O Hf Hf Hf O O Hf O Hf Hf O O O O O Hf O O O O O Lu O Lu Lu O O Lu O Dy O Dy O O Dy Dy O", "tags": "10000100011111010100010000011110100100011101110110011100100100010010101011121212111122212122221111112211112121212221212212112212111122222222112211111111111111111111", "positions_angstrom": [[5.301, 3.974, 10.24], [2.27, 1.735, 8.424], [4.449, 5.534, 6.226], [8.019, 7.15, 5.233], [8.524, 3.012, 6.458], [0.36, 4.653, 10.576], [5.318, 6.712, 5.485], [0.569, 9.319, 8.673], [6.514, 10.289, 7.724], [3.067, 0.824, 9.504], [2.877, 6.385, 12.348], [5.972, 8.799, 9.907], [4.246, 5.884, 16.81], [0.857, 0.209, 14.315], [6.81, 8.898, 8.541], [1.623, 9.44, 15.074], [5.598, 1.404, 5.86], [8.362, 9.007, 9.152], [6.651, 0.181, 6.125], [6.735, 7.722, 7.431], [9.37, 0.597, 7.877], [2.35, 0.685, 13.481], [8.494, 4.187, 7.57], [1.124, 5.967, 8.349], [9.398, 8.479, 6.924], [2.342, 7.92, 7.202], [1.857, 1.486, 6.836], [9.487, 3.784, 10.225], [5.373, 9.362, 12.46], [8.654, 3.034, 13.637], [7.459, 3.9, 14.355], [7.057, 4.287, 8.271], [6.095, 3.727, 13.471], [2.818, 5.676, 6.132], [5.484, 4.293, 8.615], [1.702, 3.028, 12.745], [4.62, 2.615, 6.358], [8.17, 0.663, 5.689], [8.886, 5.684, 7.154], [6.538, 8.898, 11.48], [0.064, 7.242, 10.595], [1.969, 5.613, 13.561], [1.88, 10.378, 6.604], [2.719, 7.935, 12.652], [9.723, 2.456, 11.11], [0.989, 6.083, 10.011], [4.791, 5.529, 7.821], [3.08, 3.16, 16.842], [0.334, 1.292, 15.367], [1.972, 9.331, 7.837], [1.638, 6.504, 6.882], [1.065, 5.199, 17.819], [3.407, 3.192, 19.85], [2.501, 1.765, 12.243], [9.27, 1.555, 6.554], [6.573, 7.714, 5.811], [8.311, 4.644, 10.937], [0.367, 1.914, 6.277], [4.869, 4.063, 5.626], [6.663, 1.98, 11.374], [4.868, 2.918, 7.96], [9.285, 6.987, 6.272], [3.149, 9.836, 8.829], [7.227, 7.443, 11.785], [9.59, 3.572, 8.598], [6.321, 9.27, 5.339], [5.222, 2.371, 10.922], [9.541, 9.507, 8.18], [4.548, 1.322, 9.885], [3.066, 2.214, 6.038], [2.421, 6.066, 10.797], [0.346, 6.641, 5.88], [10.341, 6.768, 18.5], [8.431, 4.229, 19.578], [1.293, 10.398, 17.706], [3.179, 0.664, 22.23], [7.27, 7.727, 16.457], [8.428, 9.756, 21.751], [4.765, 4.56, 19.635], [6.677, 7.351, 23.764], [2.402, 8.828, 16.913], [10.486, 7.173, 16.454], [10.244, 0.234, 20.015], [6.037, 9.532, 16.617], [10.178, 5.912, 22.241], [3.174, 4.538, 23.714], [8.432, 3.247, 23.337], [6.733, 5.815, 20.11], [4.93, 8.499, 23.335], [8.533, 5.626, 18.042], [1.43, 7.028, 21.948], [4.927, 1.783, 21.944], [4.929, 7.03, 21.946], [3.176, 9.788, 23.698], [10.083, 5.089, 14.944], [8.34, 10.095, 19.473], [7.4, 3.637, 15.914], [10.061, 3.146, 19.16], [5.277, 0.518, 17.828], [3.52, 9.075, 18.575], [10.177, 7.35, 23.764], [3.179, 5.911, 22.241], [3.135, 0.508, 20.169], [1.576, 9.846, 19.629], [6.635, 3.458, 18.951], [2.297, 3.907, 15.604], [6.678, 5.914, 22.238], [4.895, 10.196, 19.557], [10.182, 2.098, 23.757], [6.703, 0.557, 20.182], [8.429, 8.502, 23.336], [1.924, 2.634, 17.843], [8.434, 4.506, 21.758], [1.433, 1.782, 21.939], [1.424, 9.754, 21.75], [4.801, 5.514, 15.394], [6.681, 9.794, 23.707], [10.215, 5.598, 20.138], [4.934, 9.755, 21.752], [10.183, 4.54, 23.715], [1.624, 4.112, 19.533], [3.179, 2.094, 23.764], [8.454, 0.754, 17.895], [4.338, 2.479, 16.129], [4.924, 4.504, 21.758], [4.928, 3.247, 23.339], [8.848, 8.135, 19.021], [6.679, 4.541, 23.709], [8.727, 6.708, 15.314], [1.261, 5.64, 15.77], [7.095, 7.034, 18.481], [1.284, 8.052, 18.804], [8.427, 7.031, 21.946], [10.18, 0.663, 22.231], [6.678, 2.101, 23.76], [1.429, 8.498, 23.335], [6.678, 0.665, 22.232], [3.181, 7.348, 23.767], [10.178, 9.792, 23.706], [8.43, 1.782, 21.944], [10.299, 10.431, 13.098], [3.092, 5.667, 20.097], [1.431, 3.247, 23.337], [1.429, 4.503, 21.756], [7.709, 5.51, 13.963], [6.715, 0.436, 15.588], [9.29, 7.835, 13.967], [4.066, 2.371, 12.155], [8.43, 1.346, 12.317], [7.841, 9.89, 11.668], [10.48, 1.562, 17.447], [6.439, 2.134, 17.0], [6.439, 8.935, 18.752], [2.883, 6.814, 16.569], [6.593, 5.424, 12.001], [5.211, 6.375, 18.012], [10.45, 4.186, 12.918], [2.214, 0.925, 10.893], [3.705, 9.382, 13.729], [3.777, 4.489, 17.64], [4.225, 9.095, 15.879], [3.98, 4.063, 13.989], [9.507, 8.494, 11.999], [4.374, 5.723, 12.486]]}, "structure_after_r2SCAN": {"cell_angstrom": [10.5, 10.5, 29.0], "elements": "O O Si O O O O O O Si Si O Si Si Si O O O Si O O O Si O O O Si Si O O Si O O O Si O Si O O Si O O O O O Si O Si O Si Si O O Si Si Si O O O O O Si O O O O Si Si O O O O Hf Hf O Hf O O Hf O Hf O O Hf Hf O Hf O Hf O O O O O O Hf O O O O O Hf O Hf O O Hf Hf O O Hf O O O O O O O O O Hf O O O O Hf O O Hf Hf Hf O O Hf O Hf Hf O O O O O Hf O O O O O Lu O Lu Lu O O Lu O Dy O Dy O O Dy Dy O", "tags": "10000100011111010100010000011110100100011101110110011100100100010010101011121212111122212122221111112211112121212221212212112212111122222222112211111111111111111111", "positions_angstrom": [[5.323, 3.946, 10.226], [2.27, 1.735, 8.424], [4.449, 5.534, 6.226], [8.019, 7.15, 5.233], [8.524, 3.012, 6.458], [0.396, 4.651, 10.559], [5.318, 6.712, 5.485], [0.569, 9.319, 8.673], [6.514, 10.289, 7.724], [3.098, 0.825, 9.478], [2.979, 6.395, 12.243], [5.972, 8.784, 9.899], [4.446, 5.875, 16.598], [0.93, 0.209, 14.217], [6.81, 8.898, 8.541], [1.712, 9.427, 14.914], [5.598, 1.404, 5.86], [8.362, 8.992, 9.136], [6.651, 0.181, 6.125], [6.735, 7.722, 7.431], [9.37, 0.597, 7.877], [2.392, 0.748, 13.414], [8.494, 4.187, 7.57], [1.124, 5.967, 8.349], [9.398, 8.479, 6.924], [2.342, 7.92, 7.202], [1.857, 1.486, 6.836], [9.53, 3.773, 10.213], [5.504, 9.388, 12.446], [8.758, 2.993, 13.602], [7.558, 3.899, 14.243], [7.057, 4.287, 8.271], [6.22, 3.71, 13.337], [2.818, 5.676, 6.132], [5.484, 4.293, 8.615], [1.852, 3.128, 12.638], [4.62, 2.615, 6.358], [8.17, 0.663, 5.689], [8.886, 5.684, 7.154], [6.622, 8.9, 11.437], [0.116, 7.238, 10.532], [2.079, 5.663, 13.471], [1.88, 10.378, 6.604], [2.852, 7.956, 12.491], [9.801, 2.464, 11.112], [1.031, 6.067, 9.99], [4.791, 5.529, 7.821], [3.29, 3.14, 16.657], [0.425, 1.299, 15.261], [1.972, 9.331, 7.837], [1.638, 6.504, 6.882], [1.298, 5.22, 17.638], [3.672, 3.209, 19.643], [2.575, 1.809, 12.181], [9.27, 1.555, 6.554], [6.573, 7.714, 5.811], [8.348, 4.629, 10.887], [0.367, 1.914, 6.277], [4.869, 4.063, 5.626], [6.753, 1.931, 11.256], [4.868, 2.918, 7.96], [9.285, 6.987, 6.272], [3.149, 9.836, 8.829], [7.321, 7.454, 11.72], [9.59, 3.572, 8.598], [6.321, 9.27, 5.339], [5.301, 2.334, 10.862], [9.541, 9.507, 8.18], [4.591, 1.295, 9.835], [3.066, 2.214, 6.038], [2.481, 6.043, 10.719], [0.346, 6.641, 5.88], [10.56, 6.78, 18.276], [8.664, 4.268, 19.342], [1.546, 10.412, 17.497], [3.425, 0.679, 21.979], [7.456, 7.728, 16.221], [8.675, 9.771, 21.5], [5.032, 4.559, 19.388], [6.924, 7.366, 23.513], [2.579, 8.803, 16.711], [10.71, 7.186, 16.249], [10.481, 0.259, 19.739], [6.216, 9.516, 16.35], [10.425, 5.927, 21.99], [3.421, 4.553, 23.464], [8.678, 3.262, 23.086], [6.986, 5.834, 19.863], [5.176, 8.514, 23.084], [8.762, 5.653, 17.769], [1.676, 7.043, 21.698], [5.174, 1.798, 21.693], [5.175, 7.045, 21.695], [3.423, 9.803, 23.447], [10.234, 5.0, 14.894], [8.565, 10.092, 19.243], [7.482, 3.714, 15.809], [10.261, 3.17, 18.942], [5.46, 0.491, 17.568], [3.729, 9.049, 18.376], [10.423, 7.365, 23.513], [3.425, 5.926, 21.99], [3.381, 0.521, 19.924], [1.835, 9.842, 19.399], [6.866, 3.458, 18.74], [2.475, 3.886, 15.442], [6.924, 5.929, 21.987], [5.12, 10.18, 19.313], [10.429, 2.112, 23.507], [6.929, 0.553, 19.933], [8.675, 8.517, 23.085], [2.151, 2.634, 17.682], [8.68, 4.521, 21.507], [1.679, 1.797, 21.688], [1.67, 9.768, 21.5], [4.99, 5.511, 15.176], [6.927, 9.809, 23.456], [10.419, 5.623, 19.908], [5.18, 9.77, 21.501], [10.43, 4.555, 23.464], [1.903, 4.148, 19.322], [3.425, 2.109, 23.513], [8.624, 0.793, 17.687], [4.54, 2.466, 15.927], [5.17, 4.519, 21.508], [5.174, 3.262, 23.088], [9.06, 8.147, 18.774], [6.925, 4.556, 23.458], [8.92, 6.635, 15.184], [1.453, 5.632, 15.581], [7.312, 7.049, 18.224], [1.498, 8.06, 18.579], [8.674, 7.046, 21.696], [10.427, 0.678, 21.98], [6.925, 2.115, 23.509], [1.675, 8.512, 23.084], [6.925, 0.68, 21.981], [3.427, 7.363, 23.516], [10.424, 9.807, 23.455], [8.676, 1.797, 21.693], [10.361, 10.424, 13.017], [3.341, 5.685, 19.845], [1.678, 3.261, 23.086], [1.675, 4.517, 21.505], [7.884, 5.476, 13.813], [6.943, 0.417, 15.353], [9.544, 7.68, 13.794], [4.174, 2.308, 12.113], [8.486, 1.316, 12.296], [7.919, 9.888, 11.581], [10.694, 1.558, 17.358], [6.715, 2.079, 16.852], [6.653, 8.939, 18.502], [3.088, 6.798, 16.372], [6.662, 5.444, 11.926], [5.435, 6.362, 17.779], [10.512, 4.163, 12.863], [2.252, 0.947, 10.861], [3.76, 9.454, 13.572], [3.988, 4.479, 17.431], [4.375, 9.099, 15.654], [4.102, 4.03, 13.847], [9.6, 8.51, 11.903], [4.459, 5.71, 12.361]]}, "notes_on_the_results": {"known_limit": "Where our DFT code holds a lanthanide's 4f shell in the core, it uses pslibrary's PAW files with an added f projector. That projector was set by agreement with VASP, so a repeat in VASP isn't wholly independent. "}, "run_times": ["melt and quench of 2 cells with the learned potential PET-MAD, 64 runs (164 atoms): 3,044 to 5,144 s each on 4 vCPUs (AMD EPYC).", "r²SCAN relaxation in our DFT code, 128 runs (164 atoms): 127 to 1,263 s each on 16 vCPUs (AMD EPYC, Intel Xeon).", "HSE06 single point in our DFT code, 4 runs (164 atoms): 567 to 900 s each on 16 vCPUs (AMD EPYC)."]}